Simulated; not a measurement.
{"formula": "C17H17N3Zn", "space_group": "C2/c", "property": "relaxed structure and formation energy", "method": {"name": "r²SCAN+rVV10", "program": "dft", "known_error": "On molecular and organic crystals with hydrogen in our tests, none with a Hubbard U, it put 14 formation energies 0.1 eV per atom below their measured enthalpies, and made volumes 5% too small, on average. Its competing phases and elements may have used any of our builds. Put on one zero, their energies agreed within 0.13 meV per atom in nine of ten, but about one magnetic run in fifty ended in another state."}, "notes": ["The hull is built from a list of measured and predicted phases of these elements, in the same method. Most of those were relaxed by a learned potential and then loosely by DFT, which in a few left the potential's cell as it was.", "The formation energy leaves out zero-point energy, which matters with so much hydrogen.", "The cohesive energy is relative to free atoms, and not to free molecules.", "An organic compound can lie far above the hull and still keep, since its bonds change only over high barriers.", "The groups are judged by their atoms' distances, and leave out bonds to metals.", "A label such as N1 counts that element's sites, in the structure's order.", "Our list of phases has no other structure of this formula, so none was compared."], "caution": "Some of these results are doubtful; see the notes after them.", "values": {"formation_energy_eV_per_atom": 0.005, "energy_above_hull_meV_per_atom": 199, "cohesive_energy_eV_per_atom": 4.91, "band_gap_eV": 1.85, "gap_is_direct": false, "least_direct_gap_eV": 1.88, "density_g_per_cm3": 1.55, "volume_Å3_per_atom": 9.26, "magnetic_order": "none", "covalent_groups_of_non_metals_per_formula_unit": {"C15H11N3": 1, "CH3": 2}, "dimensions_of_bonding": 0, "is_polar": false, "nearest_neighbours_Å": {"H–C": 1.08, "N–C": 1.33, "Zn–C": 2.02}, "neighbours": {"N1 and N2": "2 C at 1.33 to 1.34 Å (119° apart) and 1 Zn at 2.20 to 2.31 Å", "H1, H2, H3, H4, H5, H6, H7, H8 and H9": "1 C at 1.08 to 1.10 Å", "Zn": "2 C at 2.02 Å and 3 N (1 at 2.20 and 2 at 2.31 Å) [distorted ZnC₂N₃ trigonal bipyramid]", "C1, C3, C7, C8 and C9": "1 H at 1.08 to 1.09 Å and 2 C at 1.38 to 1.40 Å (C–C–C 118 to 119°)", "C2 and C4": "1 N at 1.34 Å and 2 C at 1.39 to 1.48 Å", "C5": "3 H at 1.10 Å and 1 Zn at 2.02 Å", "C6": "1 H at 1.09 Å, 1 N at 1.33 Å and 1 C at 1.39 Å (N–C–C 123°)"}, "lowest_mixture_of_other_formulas": [{"formula": "C", "share_of_atoms": 0.382}, {"formula": "CH4", "space_group": "I-43m", "share_of_atoms": 0.329, "formation_energy_eV_per_atom": -0.258, "structure_is_from": "the Materials Project"}, {"formula": "Zn(NH2)2", "space_group": "I4_1/acd", "share_of_atoms": 0.184, "formation_energy_eV_per_atom": -0.384, "structure_is_from": "the Materials Project"}, {"formula": "NH3", "space_group": "P2_13", "share_of_atoms": 0.105, "formation_energy_eV_per_atom": -0.365, "structure_is_from": "the Materials Project"}], "energy_above_that_mixture_meV_per_atom": 199}, "structure": {"cell": {"a": 17.254, "b": 8.924, "c": 11.658, "beta": 128.33}, "sites": [["N", "4e", 0, 0.0274, 0.25], ["N", "8f", 0.0928, 0.192, 0.1812], ["H", "4e", 0, 0.5951, 0.25], ["H", "8f", 0.0878, 0.2642, 0.6782], ["H", "8f", 0.0962, 0.3841, 0.5162], ["H", "8f", 0.1352, 0.4749, 0.4267], ["H", "8f", 0.1298, 0.4019, 0.157], ["H", "8f", 0.1514, 0.1379, 0.6123], ["H", "8f", 0.1806, 0.295, 0.4992], ["H", "8f", 0.2277, 0.3094, 0.0812], ["H", "8f", 0.2375, 0.0297, 0.0576], ["Zn", "4e", 0, 0.2741, 0.25], ["C", "4e", 0, 0.7166, 0.25], ["C", "8f", 0.0479, 0.0485, 0.7116], ["C", "8f", 0.0494, 0.2048, 0.7104], ["C", "8f", 0.0991, 0.0435, 0.1717], ["C", "8f", 0.1142, 0.3653, 0.4419], ["C", "8f", 0.1379, 0.2825, 0.1489], ["C", "8f", 0.1499, 0.0183, 0.6256], ["C", "8f", 0.1922, 0.2303, 0.1059], ["C", "8f", 0.1976, 0.0767, 0.0934]], "relaxed_in": "r²SCAN+rVV10", "before_relaxation": {"source": "a measured one from the Crystallography Open Database", "space_group": "C2/c", "cell": {"a": 17.425, "b": 9.108, "c": 11.759, "beta": 127.19}, "sites": [["N", "4e", 0, 0.0318, 0.25], ["N", "8f", 0.0927, 0.1932, 0.1812], ["H", "4e", 0, 0.6225, 0.25], ["H", "8f", 0.0814, 0.2475, 0.6801], ["H", "8f", 0.0909, 0.384, 0.4996], ["H", "8f", 0.1292, 0.4625, 0.4207], ["H", "8f", 0.1337, 0.3846, 0.1557], ["H", "8f", 0.1513, 0.1163, 0.616], ["H", "8f", 0.166, 0.3013, 0.4858], ["H", "8f", 0.2237, 0.2959, 0.0845], ["H", "8f", 0.2317, 0.0413, 0.0621], ["Zn", "4e", 0, 0.2799, 0.25], ["C", "4e", 0, 0.7268, 0.25], ["C", "8f", 0.0474, 0.0432, 0.7111], ["C", "8f", 0.0483, 0.1967, 0.709], ["C", "8f", 0.0986, 0.0476, 0.1708], ["C", "8f", 0.1109, 0.3684, 0.4384], ["C", "8f", 0.1381, 0.2815, 0.1487], ["C", "8f", 0.1492, 0.013, 0.6249], ["C", "8f", 0.1914, 0.2299, 0.1051], ["C", "8f", 0.1963, 0.0801, 0.0926]]}}, "measured": ["Measured at 125 K: a = 17.425 Å, b = 9.108 Å, c = 11.759 Å and β = 127.19° (Shalumova and Tanski, Acta Crystallographica E, 2009; COD 2223849). The relaxed volume is 5.3% smaller. In the measured cell, the relaxed fractional coordinates put every atom but H within 0.10 Å of its measured place, and every H within 0.25 Å. A measured place of H is often rough, above all where it was found with X-rays, which hardly see H and put it too near the atom that it is bonded to."], "notes_on_the_results": {"notes": ["DFT reaches this structure both by itself and after a learned potential has taken the relaxation's first steps. No distortion of lower symmetry was looked for, except any that an order of spins or orbitals brings, so the crystal may be unstable against one.", "Its volume ends 5% smaller than in the measured structure from which it began. The calculation leaves out thermal and zero-point expansion.", "The strongest bonds, judged by their lengths, form separate ZnC₁₇N₃H₁₇ groups, and the shortest contact between those is H–H at 2.14 Å. Between atoms other than H it is C–C at 3.29 Å.", "The formation energy is relative to N₂ molecules, H₂ molecules, hcp Zn and graphite.", "No moments survive from a start with parallel spins.", "The band gap is indirect, from Γ to the zone-boundary point k = (1, 0, 0). The least direct gap lies at the zone-boundary point k = (1, 0, 0). Here k is in the reciprocal axes of the conventional cell.", "In our tests on crystals of molecules, so narrow a gap in r²SCAN+rVV10 was typically 25 to 40% narrower than HSE06's, which may itself be too narrow."]}, "run_times": {"relaxation_and_ground_state": ["The learned potential PET-MAD, first guess at the structure, which DFT may not use (76 atoms): 60 s on 4 vCPUs (AMD EPYC).", "r²SCAN+rVV10 single point, 2 runs (76 atoms, 16 k-points, spin-polarised): 11 to 18 s each on 16 vCPUs (AMD EPYC).", "r²SCAN+rVV10 relaxation, 4 runs (76 atoms): from 9 s (16 k-points, 2 steps) to 23 s (16 k-points, 13 steps) on 16 vCPUs (AMD EPYC), summing to 73 s.", "r²SCAN+rVV10 single point with band energies, 2 runs (76 atoms, 16 k-points): 10 s (bands at 19 k-points) and 21 s (bands at 58 k-points) on 16 vCPUs (AMD EPYC).", "Together these used 39 vCPU-minutes."]}}